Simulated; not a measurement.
{"formula": "Zn3Se2S", "space_group": "Cc", "property": "core-level shift in X-ray photoemission", "of": {"line": "Zn 2p", "reference": "zinc, in space group 194"}, "method": {"name": "r²SCAN without spin–orbit coupling, with a core electron taken out of one atom in a supercell of 36 atoms, and the valence electrons relaxed (ΔSCF). Our own script subtracts the reference crystal's result", "program": "VASP 6.6.1, with our DFT code and pydefect 0.10.1 for a charged supercell's images", "known_error": "In our tests on 31 lines of mostly covalent crystals with a gap and no oxygen or halogen, it missed the measured shifts by 0.3 eV on average, usually too high, and by about 0.9 in diamond, AlN and ZnS, while in ionic oxides most shifts were about 1 eV too high."}, "notes": ["The hole leaves the supercell charged. The screening part includes a correction of +0.36 eV for its periodic images, with the electrons' permittivity of 6.1 that our DFT code gives in r²SCAN.", "Counted from the valence band's top, as the known error's measurements of such crystals are too, a shift tells as much of that top as of the atom's charge. Counted from the Fermi level, as most spectra are, the line would lie higher by up to that top's real distance from the conduction band. The top is r²SCAN's, whose error differs between kinds of state, so a small shift between two crystals with unlike tops may be the functional's.", "The sites of Zn are numbered as the structure lists them, and a value without a site is the mean over its atoms.", "A positive shift is a higher binding energy than the reference's. The initial-state part is from the level's depth in the ground state, and the screening part is positive where the hole is screened less well than in the reference. Satellites, vibrations and surfaces are left out.", "The level's depth is from the crystal's own cell, and the screening part from two runs of the supercell with the same settings, with the hole and without. There the hole's atom is a species of its own, and the others may have softer PAW files.", "The reference was calculated at its measured structure.", "The remaining notes are on the crystal's structure and ground state.", "The gap in r²SCAN is typically 20 to 30% too narrow, by our tests."], "values": {"binding_energy_from_the_valence_band_top_eV": 1021.15, "binding_energy_shift_eV": -0.65, "initial_state_part_eV": -1.82, "screening_part_eV": 1.16, "binding_energy_from_the_valence_band_top_by_site_eV": {"Zn1": 1021.19, "Zn2": 1021.12, "Zn3": 1021.13}, "binding_energy_shift_by_site_eV": {"Zn1": -0.61, "Zn2": -0.68, "Zn3": -0.67}, "initial_state_part_by_site_eV": {"Zn1": -1.79, "Zn2": -1.83, "Zn3": -1.83}, "screening_part_by_site_eV": {"Zn1": 1.18, "Zn2": 1.15, "Zn3": 1.15}, "counted_from": "the valence band's top", "reference_counted_from": "the Fermi level"}, "structure": {"cell": {"a": 6.825, "b": 11.823, "c": 6.822, "beta": 109.44}, "sites": [["Zn", "4a", 0, 0.0775, 0], ["Zn", "4a", 0.0034, 0.2432, 0.513], ["Zn", "4a", 0.0186, 0.4165, 0.0135], ["Se", "4a", 0.3817, 0.084, 0.1335], ["Se", "4a", 0.3826, 0.2521, 0.6334], ["S", "4a", 0.3823, 0.4187, 0.1342]], "relaxed_in": "r²SCAN", "starting_structure": "a calculated one from the Alexandria database"}, "ground_state": {"method": "r²SCAN", "program": "our DFT code", "energy_above_hull_meV_per_atom": 5, "magnetic_order": "none"}, "run_times": {"this_property": ["Our DFT code, r²SCAN DFPT permittivity and Born charges with their ground state (12 atoms, 80 k-points, 7×7×7 k-mesh for the density and further k-points of its own for the field's response): 1.8 min on 16 vCPUs (AMD EPYC).", "pydefect, image-charge correction: 2 s on 4 vCPUs (Intel Xeon).", "Its runs, timed or not, include those on its reference."]}}